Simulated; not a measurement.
{"formula": "UOs2Si2", "space_group": "I4/mmm", "property": "Raman spectrum", "method": {"name": "harmonic modes at Γ, from force constants by displacements in r²SCAN", "program": "The DFT code, with our own scripts for the modes and their symmetries", "known_error": "In our tests on 8 metals, half of 23 measured Raman lines were met within 2.1%, but three were 13 to 15% off."}, "notes": ["Only a few kinds of bond are examined in naming a mode's motion, so it may also stretch others.", "The lines' areas aren't calculated.", "The magnetic order has less symmetry than the atoms, and the modes are averaged over its domains, so any splitting that it causes is left out.", "Scattering by magnons is left out.", "The k-points can move a metal's low modes far: in our tests a denser mesh raised one by half in one metal, and made a large imaginary one real in another.", "The vibrations are calculated without spin–orbit coupling, which can shift them with such heavy atoms.", "The remaining notes are on the crystal's structure and ground state.", "A partly filled 5f shell has several states in r²SCAN, and a calculation can end in one that is up to 0.1 eV per atom above the lowest, with another gap and another ranking of the magnetic orders. In our tests, r²SCAN's volumes for metals with moments on uranium ran from 4% too small to 7% too large.", "DFT can miss strong correlation in the 5f bands of uranium, so the real states at the Fermi level may be quite different.", "r²SCAN can give a metal moments that are too large, or that the real one lacks, and can choose the wrong order."], "caution": "Some of these results are doubtful; see the notes after them.", "values": {"lines_allowed_by_symmetry": 4, "strongest_line_cm-1": null, "strongest_line_percent_of_area": null, "strongest_line_efficiency_1e-9_per_cm_per_sr": null, "total_efficiency_1e-9_per_cm_per_sr": null, "lines": [{"frequency_cm-1": 123, "symmetry": "B1g", "kinetic_energy_and_motion": "Os 100%"}, {"frequency_cm-1": 164, "symmetry": "Eg", "kinetic_energy_and_motion": "Os 90%"}, {"frequency_cm-1": 395, "symmetry": "Eg", "kinetic_energy_and_motion": "Si 90%; stretches Os–Si"}, {"frequency_cm-1": 441, "symmetry": "A1g", "kinetic_energy_and_motion": "Si 100%; stretches Si–Si and Os–Si"}], "optical_modes_by_where_symmetry_allows_them": {"Raman": "A1g + B1g + 2Eg", "infrared": "2A2u + 2Eu"}}, "structure": {"cell": {"a": 4.176, "c": 9.56}, "sites": [["U", "2a", 0, 0, 0], ["Os", "4d", 0, 0.5, 0.25], ["Si", "4e", 0, 0, 0.3721]], "relaxed_in": "r²SCAN", "starting_structure": "a calculated one from the Materials Project"}, "ground_state": {"method": "r²SCAN", "program": "dft", "energy_above_hull_meV_per_atom": 0, "magnetic_order": "antiferromagnetic"}, "notes_on_the_results": {"notes": ["In r²SCAN the crystal has no gap, so any laser would be in resonance.", "A separate calculation of its harmonic spectrum, by frozen waves, found no imaginary mode at its own wavevectors.", "The remaining notes are on the crystal's structure and ground state.", "The ground state's moments on uranium are the spins alone, without the orbital moments that spin–orbit coupling brings. The real moments on uranium, and their order, may be quite different, and in many such metals they vanish.", "In its magnetic order, a distortion strains the crystal by up to 0.2%, which is averaged out in the structure that is given."]}, "run_times": {"this_property": ["r²SCAN finite-difference Γ-point phonons with their ground state (10 atoms, 576 k-points, spin-polarised): 19 min on 16 vCPUs (Intel Xeon)."]}}